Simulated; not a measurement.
{"formula": "Cs2MnCr3F12", "space_group": "R-3m", "property": "relaxed structure and formation energy", "method": {"name": "r²SCAN+U (U = 1.7 eV on Mn and 1 eV on Cr)", "program": "dft", "known_error": "On oxides and halides with a U in our tests, it missed measured formation enthalpies by 0.03 eV per atom and volumes by 1% on average. Its competing phases and elements may have used any of our builds. Put on one zero, their energies agreed within 0.13 meV per atom in nine of ten, but about one magnetic run in fifty ended in another state."}, "notes": ["A learned potential took the relaxation's first steps, and DFT finished it. No distortion of lower symmetry was looked for, except any that an order of spins or orbitals brings, so the crystal may be unstable against one.", "The hull is built from a list of measured and predicted phases of these elements, in the same method. Most of those were relaxed by a learned potential and then loosely by DFT, which in a few left the potential's cell as it was.", "The energies of the metals with a U, and of O₂, F₂ and Cl₂, each have a shift that is fitted to measured formation enthalpies.", "In our tests on fluorides of Cr and Co, the method favoured the metal's higher valence by about 0.2 eV per metal atom, which bears on the energy above the hull.", "The states at the Fermi level are averaged over about 0.1 eV.", "A label such as F1 counts that element's sites, in the structure's order.", "The formation energy is relative to bcc Cs, Mn's fitted energy, Cr's fitted energy and F₂'s fitted energy.", "Our list of phases has no other structure of this formula, so none was compared.", "r²SCAN+U can choose the wrong magnetic order, or give one to a crystal that really has none."], "caution": "Some of these results are doubtful; see the notes after them.", "values": {"formation_energy_eV_per_atom": -3.044, "energy_above_hull_meV_per_atom": 0, "band_gap_eV": 0.0, "states_at_fermi_level_per_eV_per_atom": 0.24, "unenhanced_sommerfeld_coefficient_mJ_per_K2_per_mol_of_atoms": 0.55, "density_g_per_cm3": 4.04, "volume_Å3_per_atom": 16.1, "magnetic_order": "ferrimagnetic", "kind_of_order_is_decided_in_this_method": false, "net_moment_μB_per_formula_unit": 5.0, "dimensions_of_bonding": 3, "is_polar": false, "nearest_neighbours_Å": {"Cr–F": 1.92, "Mn–F": 2.11, "Cs–F": 3.16}, "neighbours": {"Cs": "18 F (6 at 3.16 to 3.28 and 12 at 3.68 to 3.85 Å)", "Mn": "6 F at 2.11 Å [MnF₆ octahedron, angles 86 to 94°]", "Cr": "6 F (2 at 1.92 and 4 at 1.97 Å) [CrF₆ octahedron]", "F1": "2 Cr at 1.97 Å (142° apart) and 2 Cs at 3.28 and 3.68 Å", "F2": "1 Cr at 1.92 Å, 1 Mn at 2.11 Å (Cr–F–Mn 133°) and 1 Cs at 3.16 Å"}, "shortest_distances_of_other_pairs_Å": {"Mn–Cr": 3.7, "Cr–Cr": 3.73}, "lowest_mixture_of_other_formulas": [{"formula": "CsCr2F6", "space_group": "Imma", "share_of_atoms": 0.5, "formation_energy_eV_per_atom": -2.995, "structure_is_from": "our own calculations"}, {"formula": "CsMnCrF6", "space_group": "Imma", "share_of_atoms": 0.5, "formation_energy_eV_per_atom": -3.089, "structure_is_from": "the Materials Project"}], "energy_above_that_mixture_meV_per_atom": -2}, "structure": {"cell": {"a": 7.463, "c": 18.027}, "sites": [["Cs", "6c", 0, 0, 0.3769], ["Mn", "3a", 0, 0, 0], ["Cr", "9d", 0.5, 0, 0.5], ["F", "18h", 0.1272, 0.8728, 0.184], ["F", "18h", 0.1383, 0.8617, 0.938]], "relaxed_in": "r²SCAN+U (U = 1.7 eV on Mn and 1 eV on Cr)", "before_relaxation": {"source": "a calculated one from the Alexandria database", "space_group": "R-3m", "cell": {"a": 7.59, "c": 18.408}, "sites": [["Cs", "6c", 0, 0, 0.3753], ["Mn", "3a", 0, 0, 0], ["Cr", "9d", 0.5, 0, 0.5], ["F", "18h", 0.1273, 0.8727, 0.1848], ["F", "18h", 0.1372, 0.8628, 0.9379]]}}, "notes_on_the_results": {"notes": ["Through its 6 F, Mn shares corners with 6 Cr. Through its 6 F, Cr shares corners with 2 Mn and 4 Cr (Cr–F–Cr 142°). That count leaves out Cs.", "The relaxed crystal is itself among the listed phases, one from Alexandria.", "The magnetic order is undecided, since the lowest states are too close to rank with confidence.", "Occupations of the d shells' natural orbitals, out of 1 for each spin, with U = 1 eV on Cr and 1.7 eV on Mn: Mn, majority 1.00 × 3, 0.99 × 2 and minority 0.07 × 2, 0.02 × 3; Cr, majority 0.98 × 3, 0.46, 0.23 and minority 0.17, 0.14, 0.07 × 2, 0.06.", "The electrons with a U may settle in several states, and this is the lowest that a search found in this cell.", "Its Fermi level lies about 0.2 eV above a gap of about 2.3 eV, with 1 electron between them for every 18 atoms.", "The crystal comes out as a metal with its U, which suits insulators: a U favours moments, and an order of charges or orbitals that would open a gap can be missed."]}, "run_times": {"relaxation_and_ground_state": ["The learned potential PET-OMat, first guess at the structure, which DFT may not use (18 atoms): 8 s on 4 vCPUs (AMD EPYC).", "r²SCAN+U single point, 6 runs (18 atoms, spin-polarised): from 7 s (3×3×3 k-mesh) to 28 s (4×4×4 k-mesh, light settings) on 4 vCPUs, summing to 1.8 min.", "r²SCAN+U single point, 11 runs (spin-polarised): from 17 s (18 atoms, 4×4×4 k-mesh, light settings) to 44 s (18 atoms, 400 k-points) on 16 vCPUs (Intel Xeon), summing to 5.3 min.", "r²SCAN+U search for the lowest filling of the orbitals, 2 runs (18 atoms, 2×2×2 k-mesh, spin-polarised, light settings): 21 to 43 s each on 4 vCPUs.", "r²SCAN+U relaxation, 2 runs (18 atoms, spin-polarised): 15 s (5×5×5 k-mesh, 5 steps) and 59 s (400 k-points, 4 steps) on 16 vCPUs (Intel Xeon).", "r²SCAN+U single point with band energies, 2 runs (18 atoms, 400 k-points, spin-polarised): 20 s (bands at 26 k-points) and 47 s (bands at 101 k-points) on 16 vCPUs (Intel Xeon).", "Together these used 2.2 vCPU-hours."]}}